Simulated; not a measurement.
{"formula": "La2Au3ZnSn4", "space_group": "P-4m2", "property": "orbital make-up of the electronic states", "method": {"name": "r²SCAN, with Löwdin's projections of the states", "program": "our DFT code", "known_error": "In our tests on 61 crystals, our DFT code and VASP agreed within 0.05 eV on a centre and 1 point on a share nine times in ten, but another choice of orbitals often changes a share by 10 to 60% of itself, and typically moves a centre by 0.1 eV, or by 0.3 for an early metal's d and 0.7 for a metal's p."}, "notes": ["Our DFT code projects the states on free atoms' orbitals, made orthogonal by Löwdin's method, and our own script averages over energy, so counts and shares are approximate.", "A shell's centre is the mean energy of the middle 80% of its filled states, over all its element's atoms, and its marks are the means around their 10% and 90% points. Its count includes its share of the bonds, so a formally empty shell has one too.", "In our tests against measurement (in arXiv:1505.05245 and arXiv:2007.11150), r²SCAN put the d states of Zn and Cd 1.6 to 3.2 eV too high.", "Energies are from the Fermi level, and states are counted down to −12 eV, or −17 for La 5d, Zn 3d, Sn 5s and Sn 5p. A shell may have gaps between its marks, so its centre is a mean and needn't be a level. Weight in a distant band can pull a mark far out, and the centre too.", "Densities of states are of both spins, and are converged to about 5%, except beside narrow peaks and in dips. Those at the Fermi level are averaged over about 0.1 eV, so beside a steep edge they take in its tail.", "The rest of the states lies in shells that aren't named, such as most elements' outer s, or in no orbital, as between the atoms. Most metals' empty p shells aren't projected on, so their neighbours' counts and shares take in part of that weight.", "The d shell of La is wide enough to take in part of the neighbours' states, so its weight in the filled states and at the Fermi level can be too high.", "The f shell of La is empty in the free atom, so its count is mixed in from other states, and its weight in the filled states and at the Fermi level depends much on the projection.", "These states are calculated without spin–orbit coupling, which would split Au 5d and Sn 5p."], "values": {"filled_shells": {"La 5d": {"electrons_per_atom": 2.1, "centre_eV": -2.46, "lower_mark_eV": -7.2, "upper_mark_eV": -0.4}, "La 4f": {"electrons_per_atom": 0.2, "centre_eV": -1.56, "lower_mark_eV": -5.2, "upper_mark_eV": -0.2}, "Au 5d": {"electrons_per_atom": 9.6, "centre_eV": -5.32, "lower_mark_eV": -6.3, "upper_mark_eV": -3.8}, "Zn 3d": {"electrons_per_atom": 10.0, "centre_eV": -7.79, "lower_mark_eV": -8.1, "upper_mark_eV": -7.6}, "Sn 5s": {"electrons_per_atom": 1.5, "centre_eV": -7.75, "lower_mark_eV": -10.1, "upper_mark_eV": -2.5}, "Sn 5p": {"electrons_per_atom": 3.0, "centre_eV": -3.31, "lower_mark_eV": -6.9, "upper_mark_eV": -0.8}}, "states_at_the_fermi_level_per_eV_per_atom": 0.28, "mean_states_per_eV_per_atom_in_ranges_from_the_fermi_level": {"−1.5 to 0 eV": 0.4, "−0.3 to 0 eV": 0.38, "0 to 0.3 eV": 0.24, "0 to 1.5 eV": 0.79}, "shares_at_the_fermi_level_percent": {"Sn 5p": 38, "La 5d": 30, "Au 5d": 8, "Sn 5s": 7, "La 4f": 6, "the rest": 11}, "states_at_the_fermi_level_per_eV_per_atom_of_its_element": {"La 5d": 0.42, "La 4f": 0.086, "Au 5d": 0.076, "Zn 3d": 0.006, "Sn 5s": 0.051, "Sn 5p": 0.26}}, "structure": {"cell": {"a": 4.575, "c": 11.535}, "sites": [["La", "2g", 0, 0.5, 0.2377], ["Au", "1a", 0, 0, 0], ["Au", "2g", 0, 0.5, 0.6412], ["Zn", "1b", 0.5, 0.5, 0], ["Sn", "1c", 0.5, 0.5, 0.5], ["Sn", "1d", 0, 0, 0.5], ["Sn", "2g", 0, 0.5, 0.8701]], "relaxed_in": "r²SCAN", "starting_structure": "a calculated one from the Alexandria database"}, "ground_state": {"method": "r²SCAN", "program": "our DFT code", "energy_above_hull_meV_per_atom": 10, "magnetic_order": "none"}, "notes_on_the_results": {"notes": ["Within 1.5 eV of the Fermi level the density of states, per eV and atom and averaged over about 0.1 eV, is highest (5.65) at the upper end of that range. Within 1.5 eV of the Fermi level it is lowest (0.17) at +0.40 eV."]}, "run_times": {"this_property": ["Our DFT code, r²SCAN single point with density of states (10 atoms, 192 k-points, 1,176-point k-mesh for the density of states): 30 s on 16 vCPUs (AMD EPYC)."]}}